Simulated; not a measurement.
{"formula": "Ni2MnGa", "space_group": "Fm-3m", "property": "relaxed structure and ground state", "method": {"name": "r²SCAN", "program": "VASP 6.6.1", "in_general": "The crystal is relaxed with density functional theory in VASP, a plane-wave PAW code, using r²SCAN, a meta-GGA functional, with spin. DFT starts from a learned potential's guess (PET-MAD or PET-OMat) where that lies near the starting structure, and from the starting structure too where the guess goes far. A few collinear magnetic orders are tried wherever a moment survives, and the relaxation keeps the starting symmetry unless such an order lowers it. All this is at 0 K, for perfectly ordered crystals, without zero-point energy, spin–orbit coupling, a Hubbard U or long-range dispersion forces. VASP gives the energies, forces and stresses, and our own optimiser moves the atoms and the cell, with the stress corrected for the finite cutoff.", "caveats": ["In our tests r²SCAN made most magnetic metals' net moments too large, a few by over half. A weak moment can be several times too large, and even a large one may not be real."]}, "notes": ["In our tests r²SCAN made most magnetic metals' net moments too large, a few by over half. A weak moment can be several times too large, and even a large one may not be real."], "structure": {"cell": {"a": 5.77}, "sites": [["Ni", "8c", 0.25, 0.25, 0.25], ["Mn", "4a", 0, 0, 0], ["Ga", "4b", 0.5, 0.5, 0.5]], "relaxed_in": "r²SCAN", "starting_structure": "a calculated one from the Materials Project", "before_relaxation": {"space_group": "Fm-3m", "cell": {"a": 5.768}, "sites": [["Ni", "8c", 0.25, 0.25, 0.25], ["Mn", "4a", 0, 0, 0], ["Ga", "4b", 0.5, 0.5, 0.5]]}}, "values": {"volume_Å3_per_atom": 12.0, "density_g_per_cm3": 8.37, "formation_energy_eV_per_atom": -0.376, "cohesive_energy_eV_per_atom": 4.21, "band_gap_eV": 0.0, "magnetic_order": "ferromagnetic", "net_spin_moment_μB_per_formula_unit": 4.77, "largest_atomic_spin_moment_μB": 3.66}, "notes_on_the_results": {"notes": ["Relaxed Ni₂MnGa: space group Fm-3m, 4 atoms in the primitive cell, 12.00 Å³ per atom, 8.37 g/cm³", "Neighbours: Ni has 4 Ga at 2.50 Å, 4 Mn at 2.50 Å and 6 Ni at 2.88 Å. Mn has 8 Ni at 2.50 Å and 6 Ga at 2.88 Å. Ga has 8 Ni at 2.50 Å and 6 Mn at 2.88 Å.", "Formation energy: −0.376 eV per atom, from ferromagnetic fcc Ni (space group Fm-3m), antiferromagnetic δ-Mn (space group Im-3m, lower in r²SCAN than its usual form) and α-Ga (space group Cmce).", "Magnetism: ferromagnetic, with a net moment of 4.77 μB per formula unit (μ₀M = 1.158 T). The moments within atomic spheres, whose radii are about 0.4 of each atom's shortest bond and so grow with it, are Ni 0.57, Mn 3.66, Ga −0.03 μB.", "This is the lowest state found from six collinear starts. On the structure relaxed from parallel spins, rougher runs with fewer k-points give the states these energies in meV per Ni or Mn atom, by the share of Mn–Mn pairs that are opposed: parallel, 0; 1/4 at 4.08 Å and half at 5.78 Å, +24; half at 4.08 Å and all at 5.78 Å, +42; 2/3 at 4.08 Å and 1/3 at 5.78 Å, +47. With each relaxed and with the full k-points, the best other state of short period lies 40 meV per Ni or Mn atom higher. An order that turns over less often, as with two layers up and two down, or unevenly, as with one spin in four, lies closer to parallel spins, at +21 meV per Ni or Mn atom with the full k-points, but isn't counted as the best other state. The list leaves out further states, from +56 up.", "Band gap (r²SCAN): none, so it is a metal. The density of states at the Fermi level, averaged over about 0.1 eV, is 0.83 per eV per atom. Its spin polarisation is 59%, in favour of the minority spin."]}, "run_times": {"this_calculation": ["VASP, r²SCAN single point, 6 runs (spin-polarised, light settings): from 43 s (4 atoms, 5×5×5 k-mesh) to 2.8 h (16 atoms, 128 k-points) on 4 vCPUs (AMD EPYC), summing to 3.1 h.", "VASP, r²SCAN single point, 3 runs (spin-polarised): from 10 min (8 atoms, 500 k-points) to 1.8 h (16 atoms, 256 k-points) on 16 vCPUs, summing to 2.3 h.", "The learned potential PET-OMat, finite-difference Hessian to precondition DFT's relaxation, 6 runs: from 9 s (8 atoms) to 12 s (16 atoms) on 4 vCPUs (AMD EPYC), summing to 64 s.", "VASP, r²SCAN relaxation (4 atoms, 432 k-points, spin-polarised, 2 steps): 3.0 min on 4 vCPUs (AMD EPYC).", "VASP, r²SCAN relaxation, 4 runs (spin-polarised): from 3.2 min (4 atoms, 13×13×13 k-mesh, 2 steps) to 2.1 h (16 atoms, 121 k-points, 5 steps) on 16 vCPUs, summing to 2.4 h.", "VASP, r²SCAN relaxation, with its SCF unconverged, 2 runs (16 atoms, 256 k-points, spin-polarised): 88 min to 2.0 h each on 32 vCPUs (AMD EPYC).", "VASP, check of an input that wasn't run, unfinished: 2 s on 32 vCPUs (AMD EPYC).", "VASP, r²SCAN single point with band energies (4 atoms, 13×13×13 k-mesh, bands at 96 k-points, spin-polarised): 2.3 min on 16 vCPUs (Intel Xeon).", "Together these used 199 vCPU-hours."]}}